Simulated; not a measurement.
{"formula": "LiTl2Rh3F12", "space_group": "R-3m", "property": "spin–orbit splittings at the band edges", "method": {"name": "r²SCAN with spin–orbit coupling", "program": "dft", "known_error": "In our tests on 11 semiconductors with no atom heavier than tellurium, r²SCAN's split-off energies were typically 5% under the measured ones (in Carrier and Wei, arXiv:cond-mat/0403409), while its gaps are usually too narrow, and its spin splittings have had only one test against measurement (Sakano et al., arXiv:1205.3005)."}, "notes": ["The bands, and so the gap, were made self-consistent with spin–orbit coupling, with no atom moved.", "The crystal has an inversion, which with time reversal keeps every level twofold, so no band's spins are split.", "Coordinates of k are in the reciprocal axes of the conventional cell.", "The remaining notes are on the crystal's structure and ground state.", "In our tests on compounds of Rh, Ir, Pd, Pt or Au with oxygen or a halogen, the gap in r²SCAN was typically 30 to 50% narrower than HSE06's, which may itself be too wide."], "structure": {"cell": {"a": 7.2, "c": 18.019}, "sites": [["Li", "3a", 0, 0, 0], ["Tl", "6c", 0, 0, 0.3493], ["Rh", "9d", 0.5, 0, 0.5], ["F", "18h", 0.1366, 0.8634, 0.1938], ["F", "18h", 0.1361, 0.8639, 0.9401]], "relaxed_in": "r²SCAN", "starting_structure": "a calculated one from the Alexandria database"}, "values": {"r²SCAN_gap_without_the_coupling_eV": 1.67, "r²SCAN_gap_with_the_coupling_eV": 1.59, "valence_top_at": "zone-boundary point k = (0, 0, 1.5)", "conduction_bottom_at": "Γ", "valence_spin_splitting_meV": 0, "valence_spin_splitting_coefficient_α_eV_Å": 0, "conduction_spin_splitting_meV": 0, "conduction_spin_splitting_coefficient_α_eV_Å": 0}, "ground_state": {"method": "r²SCAN", "program": "dft", "energy_above_hull_meV_per_atom": 18, "magnetic_order": "none"}, "notes_on_the_results": {"notes": ["Without the coupling, the valence edge at the zone-boundary point k = (0, 0, 1.5) has three levels within 162 meV. With it, the second pair of levels there lies 179 meV lower than the first, and the third 215 meV lower. The closest fit to one threefold level has a split-off energy of 107 meV, with the reverse of the coupling's sign in p orbitals. That doesn't count as a value, since the fit misses one of the levels by 12 meV.", "Without the coupling, the conduction edge isn't a threefold level that lies clear of the other bands, so it gets no split-off energy."]}, "run_times": {"this_property": ["r²SCAN+SOC single point with band energies (18 atoms, 50 k-points, with a search for the band edges over many further k-points): 17 s on 16 vCPUs (Intel Xeon)."]}}